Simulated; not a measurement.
{"material": "P2₁3 CoSi(100) on Fm-3m VN(100)", "family": "joints between two conductors", "design": {"substrate": "VN", "film": "CoSi", "fit": 1}, "method": "One abrupt interface between two stoichiometric slabs in vacuum, at 0 K, with the film strained to the substrate. Indices are on the axes of each space group's standard setting. Each crystal was relaxed beforehand in r²SCAN+rVV10 in VASP. The learned potential PET-MAD ranked its faces and endings, and with D3 chose the arrangement, and but for magnetic metals and some other magnets set the film's thinning and inner displacements and each slab's far face, which DFT holds as they are. r²SCAN+rVV10 in our DFT code (PAW, 480 eV, dipole correction) relaxed up to 6 Å on each side of the interface, and the same atoms of each slab alone, for up to three pairs of endings. The values are those of the pair with the highest work of separation less the cost of its two cuts, which is the potential's less what the bare slabs gain in DFT.", "check_against_measurements": {"summary": "The works were compared with published values for 30 pairs. The 6 pairs of solid elements, whose values rest on estimated surface energies, were 0.27 J/m² off (root mean square), but the 24 of a metal on a carbide, nitride or boride, mostly measured as liquid drops and then raised by 28% (the median by which the solid metals' calculated surface energies exceed their liquids' measured surface tensions), were 1.3 J/m² too high on average, and their differences hardly beat predicting none (1.15 against 1.26 J/m²). The work functions of 41 faces, nearly all of elements, were 0.31 eV off, and 0.11 eV too low on average. Works between other compounds, and the distance, are unchecked. About a fifth of the library was added after this comparison: most of its magnets, ordered alloys and semimetals, every crystal of over 24 atoms, and those with Pr, Nd or a noble gas.", "properties": {"work of separation": {"bar": "missed, with an error in a change of 1.18 J/m², against a bar of 0.45 and 1.44 for predicting no change", "least_change_taken_as_resolved": "1.45 J/m²"}, "contact potential": {"bar": "missed, with an error in a change of 0.41 eV, against a bar of 0.30 and 0.82 for predicting no change", "least_change_taken_as_resolved": "0.45 eV"}}}, "warnings": ["VN is taken to have no magnetic order, and so has no spin here, whether or not r²SCAN would give it a moment.", "Nothing tests how far the two crystals would react in time, or whether this interface could be grown. Other faces, endings or oxygen contents can give very different values."], "substrate": {"formula": "VN", "space_group": "Fm-3m", "lattice_lengths_A": [4.099, 4.099, 4.099], "face": "(100)", "cells_in_the_ending": 1, "outer_planes_before_relaxing": "VN, VN at 2.0 Å", "on_the_relaxed_bare_face": "each element's outermost atom lies at a depth of 0.0 Å for N and 0.3 Å for V", "bare_work_function_eV": 3.77}, "film": {"formula": "CoSi", "space_group": "P2_13", "lattice_lengths_A": [4.376, 4.376, 4.376], "face": "(100)", "cells_in_the_ending": 1, "outer_planes_before_relaxing": "CoSi, CoSi at 0.9 Å, CoSi at 2.2 Å", "on_the_relaxed_bare_face": "each element's outermost atom lies at a depth of 0.0 Å for Si and 0.0 Å for Co", "note": "The lattice lengths are the unstrained crystal's, and the bare levels the strained film's.", "bare_work_function_eV": 4.6}, "fit": "4 cells of CoSi(100) on 9 of VN(100), with [001] along [011], in 75.6 Å² and 204 atoms; the film is strained by −0.6% and −0.6% in the plane and +0.7% along its normal", "values": {"work_of_separation_J_per_m2": 1.78, "shortest_distance_across_A": 1.88, "contact_potential_eV": 0.83}, "standard_errors": {}, "definitions": {"work_of_separation_J_per_m2": "The energy to part the interface into two relaxed slabs, with the film still strained.", "shortest_distance_across_A": "The shortest distance between an atom of the substrate and one of the film.", "contact_potential_eV": "The film's work function less the substrate's, on the bare faces that join."}, "search": ["the learned potential PET-MAD, with D3's dispersion, relaxed 32 placings, and has a work of separation of 2.04 J/m² for this one", "VN ends, before relaxing and in one cell of its face, in VN, VN at 2.0 Å", "CoSi ends, before relaxing and in one cell of its face, in CoSi, CoSi at 0.9 Å, CoSi at 2.2 Å", "CoSi is chiral, and the search may have laid it in either hand"], "other_endings": [], "bonding": "shortest distance across 1.88 Å (Si–N, the film's atom first); contacts within 1.17 times their covalent radii and 0.7 Å of both atoms' shortest: Si–N 2.6 per nm² at 1.88–2.04 Å, Co–N 5.3 per nm² at 1.97–2.15 Å, Co–V 9.3 per nm² at 2.36–3.13 Å, Si–V 9.3 per nm² at 2.47–3.02 Å", "structure": {"cell_A": [[8.696, 0.0, 0.0], [0.0, 8.696, 0.0], [0.0, 0.0, 38.4]], "symbols": "V N V N V N V N V N V N V N V N V N V N V N V N V N V N V N V N V N V N V N V N V N V N V N V N V N V N V N V N V N V N V N V N V N V N V N V N V N V N V N V N V N V N V N V N V N V N V N V N V N V N V N V N V N V N Co Si Si Co Co Si Si Co Co Si Si Co Co Si Si Co Co Si Si Co Co Si Si Co Co Si Si Co Co Si Si Co Co Si Si Co Co Si Si Co Co Si Si Co Co Si Si Co Co Si Si Co Co Si Si Co Co Si Si Co Co Si Si Co Co Si Si Co Co Si Si Co Co Si Si Co Co Si Si Co Co Si Si Co Co Si Si Co Co Si Si Co Co Si Si Co", "substrate_atoms": 108, "positions_from_the_learned_potential_A": [[1.45, 1.45, 7.41], [0.0, 2.9, 7.16], [0.0, 8.69, 9.21], [1.45, 1.45, 9.32], [1.45, 1.45, 11.35], [0.0, 0.0, 11.35], [0.01, 8.6, 13.48], [1.38, 1.46, 13.44], [1.47, 1.58, 15.55], [0.02, 0.1, 15.56], [0.31, 8.51, 17.62], [1.54, 1.39, 17.63], [1.45, 4.35, 7.41], [0.0, 5.8, 7.16], [0.0, 2.9, 9.21], [1.45, 4.35, 9.32], [1.45, 4.35, 11.35], [-0.0, 2.9, 11.35], [8.58, 2.93, 13.29], [1.47, 4.34, 13.39], [1.44, 4.29, 15.45], [8.69, 2.87, 15.47], [0.22, 2.95, 17.47], [1.57, 4.42, 17.59], [1.45, 7.25, 7.41], [0.0, 0.0, 7.16], [0.0, 5.79, 9.21], [1.45, 7.24, 9.32], [1.45, 7.25, 11.35], [-0.0, 5.8, 11.35], [0.05, 5.95, 13.41], [1.57, 7.28, 13.33], [1.3, 7.27, 15.29], [0.04, 5.76, 15.51], [0.07, 5.66, 17.77], [1.53, 7.22, 17.29], [4.35, 1.45, 7.41], [2.9, 2.9, 7.16], [2.9, 8.69, 9.21], [4.35, 1.45, 9.32], [4.35, 1.45, 11.35], [2.9, -0.0, 11.35], [2.94, 0.21, 13.3], [4.49, 1.47, 13.37], [4.51, 1.43, 15.43], [2.92, 0.03, 15.35], [3.08, 0.02, 17.28], [4.34, 1.5, 17.39], [4.35, 4.35, 7.41], [2.9, 5.8, 7.16], [2.9, 2.9, 9.21], [4.35, 4.35, 9.32], [4.35, 4.35, 11.35], [2.9, 2.9, 11.35], [2.91, 2.73, 13.31], [4.38, 4.25, 13.33], [4.37, 4.51, 15.34], [2.98, 2.91, 15.35], [2.85, 2.97, 17.33], [4.36, 4.38, 17.31], [4.35, 7.25, 7.41], [2.9, 0.0, 7.16], [2.9, 5.79, 9.21], [4.35, 7.24, 9.32], [4.35, 7.25, 11.35], [2.9, 5.8, 11.35], [3.1, 5.79, 13.33], [4.38, 7.35, 13.33], [4.37, 7.15, 15.32], [2.85, 5.82, 15.32], [3.02, 5.87, 17.27], [4.44, 7.33, 17.32], [7.25, 1.45, 7.41], [5.8, 2.9, 7.16], [5.8, 8.69, 9.21], [7.25, 1.45, 9.32], [7.25, 1.45, 11.35], [5.8, -0.0, 11.35], [6.0, 0.04, 13.3], [7.32, 1.43, 13.48], [7.17, 1.49, 15.73], [5.88, 8.66, 15.39], [5.77, 0.13, 17.38], [7.22, 1.63, 17.87], [7.25, 4.35, 7.41], [5.8, 5.8, 7.16], [5.8, 2.9, 9.21], [7.25, 4.35, 9.32], [7.25, 4.35, 11.35], [5.8, 2.9, 11.35], [6.01, 2.92, 13.29], [7.29, 4.44, 13.42], [7.36, 4.29, 15.54], [5.82, 2.96, 15.41], [5.71, 2.86, 17.4], [7.25, 4.42, 17.54], [7.25, 7.25, 7.41], [5.8, 0.0, 7.16], [5.8, 5.79, 9.21], [7.25, 7.24, 9.32], [7.25, 7.25, 11.35], [5.8, 5.8, 11.35], [5.67, 5.8, 13.39], [7.23, 7.2, 13.37], [7.45, 7.27, 15.39], [5.92, 5.82, 15.41], [5.62, 5.85, 17.32], [7.33, 7.26, 17.46], [0.01, 3.92, 31.18], [0.82, 1.74, 31.24], [2.18, 3.97, 30.59], [7.38, 1.76, 30.36], [0.9, 2.66, 29.07], [0.03, 0.44, 29.09], [7.37, 2.63, 28.27], [2.15, 0.5, 28.19], [8.67, 3.94, 26.93], [0.84, 1.81, 26.89], [2.2, 3.98, 26.08], [7.42, 1.76, 26.03], [0.9, 2.67, 24.74], [0.03, 0.45, 24.69], [7.37, 2.63, 23.9], [2.16, 0.49, 23.84], [8.68, 3.95, 22.59], [0.85, 1.81, 22.54], [2.2, 4.0, 21.71], [7.42, 1.77, 21.71], [0.86, 2.69, 20.45], [0.03, 0.45, 20.35], [7.44, 2.63, 19.57], [2.12, 0.61, 19.49], [4.36, 3.92, 31.18], [5.17, 1.74, 31.24], [6.53, 3.97, 30.59], [3.03, 1.76, 30.36], [5.25, 2.66, 29.07], [4.38, 0.44, 29.09], [3.02, 2.63, 28.27], [6.49, 0.5, 28.19], [4.32, 3.94, 26.93], [5.19, 1.81, 26.89], [6.55, 3.98, 26.08], [3.07, 1.76, 26.03], [5.25, 2.67, 24.74], [4.38, 0.45, 24.69], [3.03, 2.62, 23.89], [6.51, 0.49, 23.84], [4.33, 3.94, 22.57], [5.21, 1.79, 22.52], [6.57, 4.01, 21.7], [3.08, 1.74, 21.7], [5.3, 2.71, 20.44], [4.37, 0.46, 20.19], [3.14, 2.73, 19.74], [6.56, 0.55, 19.59], [0.01, 8.27, 31.18], [0.82, 6.09, 31.24], [2.18, 8.32, 30.59], [7.38, 6.11, 30.36], [0.9, 7.01, 29.07], [0.03, 4.79, 29.09], [7.37, 6.98, 28.27], [2.15, 4.85, 28.19], [8.67, 8.29, 26.93], [0.84, 6.16, 26.89], [2.2, 8.33, 26.08], [7.42, 6.11, 26.03], [0.9, 7.02, 24.74], [0.03, 4.8, 24.69], [7.37, 6.97, 23.88], [2.16, 4.85, 23.83], [8.68, 8.27, 22.57], [0.85, 6.16, 22.48], [2.19, 8.32, 21.67], [7.41, 6.11, 21.64], [0.82, 7.02, 20.33], [0.04, 4.82, 20.3], [7.32, 7.1, 19.34], [2.15, 4.81, 19.43], [4.36, 8.27, 31.18], [5.17, 6.09, 31.24], [6.53, 8.32, 30.59], [3.03, 6.11, 30.36], [5.25, 7.01, 29.07], [4.38, 4.79, 29.09], [3.02, 6.98, 28.27], [6.49, 4.85, 28.19], [4.32, 8.29, 26.93], [5.19, 6.16, 26.89], [6.55, 8.33, 26.08], [3.07, 6.11, 26.03], [5.25, 7.02, 24.74], [4.38, 4.8, 24.69], [3.03, 6.97, 23.88], [6.51, 4.85, 23.84], [4.32, 8.27, 22.56], [5.2, 6.15, 22.48], [6.55, 8.32, 21.7], [3.06, 6.1, 21.63], [5.26, 7.02, 20.37], [4.44, 4.85, 20.18], [3.02, 7.06, 19.55], [6.67, 4.81, 19.38]], "relaxed_positions_A": [[1.45, 1.45, 7.41], [0.0, 2.9, 7.16], [0.0, 8.69, 9.21], [1.45, 1.45, 9.32], [1.45, 1.45, 11.35], [0.0, 0.0, 11.35], [-0.02, 8.55, 13.45], [1.33, 1.44, 13.42], [1.44, 1.53, 15.56], [-0.01, 0.09, 15.49], [0.24, 8.53, 17.44], [1.48, 1.34, 17.66], [1.45, 4.35, 7.41], [0.0, 5.8, 7.16], [0.0, 2.9, 9.21], [1.45, 4.35, 9.32], [1.45, 4.35, 11.35], [0.0, 2.9, 11.35], [8.53, 2.88, 13.33], [1.44, 4.33, 13.35], [1.43, 4.34, 15.34], [8.68, 2.89, 15.45], [0.12, 2.89, 17.46], [1.5, 4.4, 17.57], [1.45, 7.25, 7.41], [0.0, 0.0, 7.16], [0.0, 5.79, 9.21], [1.45, 7.24, 9.32], [1.45, 7.25, 11.35], [0.0, 5.8, 11.35], [0.01, 5.86, 13.45], [1.52, 7.23, 13.31], [1.29, 7.24, 15.3], [0.0, 5.76, 15.53], [0.0, 5.62, 17.82], [1.48, 7.19, 17.29], [4.35, 1.45, 7.41], [2.9, 2.9, 7.16], [2.9, 8.69, 9.21], [4.35, 1.45, 9.32], [4.35, 1.45, 11.35], [2.9, 0.0, 11.35], [2.89, 0.18, 13.32], [4.46, 1.46, 13.37], [4.37, 1.44, 15.41], [2.87, 0.01, 15.39], [3.06, -0.03, 17.34], [4.29, 1.5, 17.41], [4.35, 4.35, 7.41], [2.9, 5.8, 7.16], [2.9, 2.9, 9.21], [4.35, 4.35, 9.32], [4.35, 4.35, 11.35], [2.9, 2.9, 11.35], [2.88, 2.66, 13.32], [4.35, 4.2, 13.31], [4.36, 4.45, 15.28], [2.92, 2.91, 15.33], [2.75, 2.9, 17.33], [4.29, 4.32, 17.28], [4.35, 7.25, 7.41], [2.9, 0.0, 7.16], [2.9, 5.79, 9.21], [4.35, 7.24, 9.32], [4.35, 7.25, 11.35], [2.9, 5.8, 11.35], [3.11, 5.77, 13.32], [4.34, 7.35, 13.39], [4.34, 7.24, 15.46], [2.85, 5.82, 15.32], [3.0, 5.84, 17.28], [4.44, 7.26, 17.48], [7.25, 1.45, 7.41], [5.8, 2.9, 7.16], [5.8, 8.69, 9.21], [7.25, 1.45, 9.32], [7.25, 1.45, 11.35], [5.8, 0.0, 11.35], [5.89, 0.02, 13.35], [7.29, 1.38, 13.48], [7.19, 1.54, 15.74], [5.84, 8.7, 15.48], [5.64, 0.09, 17.47], [7.23, 1.51, 17.89], [7.25, 4.35, 7.41], [5.8, 5.8, 7.16], [5.8, 2.9, 9.21], [7.25, 4.35, 9.32], [7.25, 4.35, 11.35], [5.8, 2.9, 11.35], [6.0, 2.86, 13.32], [7.24, 4.44, 13.39], [7.31, 4.32, 15.4], [5.79, 2.94, 15.4], [5.73, 2.82, 17.39], [7.2, 4.38, 17.56], [7.25, 7.25, 7.41], [5.8, 0.0, 7.16], [5.8, 5.79, 9.21], [7.25, 7.24, 9.32], [7.25, 7.25, 11.35], [5.8, 5.8, 11.35], [5.59, 5.78, 13.38], [7.19, 7.18, 13.37], [7.38, 7.26, 15.38], [5.85, 5.82, 15.41], [5.59, 5.74, 17.32], [7.34, 7.23, 17.52], [-0.05, 3.84, 31.26], [0.75, 1.66, 31.33], [2.12, 3.89, 30.68], [7.31, 1.68, 30.44], [0.83, 2.58, 29.16], [-0.04, 0.37, 29.17], [7.3, 2.55, 28.35], [2.08, 0.42, 28.27], [8.61, 3.86, 27.01], [0.78, 1.73, 26.97], [2.13, 3.91, 26.16], [7.35, 1.68, 26.11], [0.83, 2.59, 24.82], [-0.04, 0.37, 24.78], [7.31, 2.55, 23.97], [2.1, 0.41, 23.91], [8.61, 3.87, 22.63], [0.78, 1.73, 22.6], [2.14, 3.93, 21.77], [7.36, 1.69, 21.75], [0.82, 2.62, 20.48], [-0.03, 0.36, 20.4], [7.38, 2.57, 19.63], [2.06, 0.55, 19.53], [4.29, 3.84, 31.26], [5.1, 1.66, 31.33], [6.46, 3.89, 30.68], [2.96, 1.68, 30.44], [5.18, 2.58, 29.16], [4.31, 0.37, 29.17], [2.95, 2.55, 28.35], [6.43, 0.42, 28.27], [4.26, 3.86, 27.01], [5.12, 1.73, 26.97], [6.48, 3.91, 26.16], [3.0, 1.68, 26.11], [5.18, 2.59, 24.82], [4.31, 0.37, 24.78], [2.96, 2.55, 23.97], [6.44, 0.41, 23.92], [4.26, 3.87, 22.63], [5.14, 1.72, 22.58], [6.5, 3.94, 21.77], [3.0, 1.67, 21.75], [5.24, 2.65, 20.48], [4.3, 0.39, 20.25], [3.08, 2.65, 19.77], [6.47, 0.5, 19.63], [-0.05, 8.19, 31.26], [0.75, 6.01, 31.33], [2.12, 8.24, 30.68], [7.31, 6.03, 30.44], [0.83, 6.93, 29.16], [-0.04, 4.71, 29.17], [7.3, 6.9, 28.35], [2.08, 4.77, 28.27], [8.61, 8.21, 27.01], [0.78, 6.08, 26.97], [2.13, 8.25, 26.16], [7.35, 6.03, 26.11], [0.83, 6.94, 24.82], [-0.04, 4.72, 24.78], [7.31, 6.89, 23.96], [2.1, 4.77, 23.91], [8.61, 8.2, 22.62], [0.78, 6.09, 22.55], [2.12, 8.24, 21.74], [7.34, 6.04, 21.69], [0.76, 6.94, 20.37], [-0.01, 4.73, 20.35], [7.26, 7.06, 19.39], [2.1, 4.73, 19.42], [4.29, 8.19, 31.26], [5.1, 6.01, 31.33], [6.46, 8.24, 30.68], [2.96, 6.03, 30.44], [5.18, 6.93, 29.16], [4.31, 4.71, 29.17], [2.95, 6.9, 28.35], [6.43, 4.77, 28.27], [4.26, 8.21, 27.01], [5.12, 6.08, 26.97], [6.48, 8.25, 26.16], [3.0, 6.03, 26.11], [5.18, 6.94, 24.82], [4.31, 4.72, 24.78], [2.96, 6.89, 23.96], [6.44, 4.77, 23.92], [4.25, 8.2, 22.62], [5.13, 6.07, 22.56], [6.48, 8.25, 21.77], [3.0, 6.03, 21.69], [5.19, 6.95, 20.43], [4.37, 4.77, 20.23], [2.95, 7.0, 19.61], [6.61, 4.77, 19.42]], "largest_force_eV_per_A": 0.079}, "run_times": ["structure search with the learned potential PET-MAD and D3 (204 atoms): 575 s on 16 vCPUs (AMD EPYC).", "r²SCAN+rVV10 relaxation of a slab in our DFT code, 3 runs (96 to 204 atoms): 86 to 1,219 s each on 16 vCPUs (AMD EPYC).", "r²SCAN+rVV10 single point of a slab in our DFT code, 3 runs (96 to 204 atoms): 46 to 341 s each on 16 vCPUs (AMD EPYC)."]}